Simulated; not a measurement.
{"formula": "SrCa4O5", "space_group": "C2/m", "property": "point defect", "of": {"defect": "O vacancy", "site": ["O", "2c", 0, 0, 0.5]}, "method": {"name": "r²SCAN supercell at one k-point, searched from several starting structures in PBEsol, corrected for its size, and set against HSE06's band edges", "program": "VASP 6.6.1, with our DFT code for the band edges and the permittivity, and pydefect 0.10.1 for the correction", "known_error": "Seven anion vacancies' levels were 0.6 eV from measured ones on average; formation energies were 0.5 eV off for Schottky and Frenkel pairs, nearly all in halides, and a like calculation of neutral oxygen vacancies was 0.8 eV off."}, "notes": ["The remaining notes are on the crystal's structure and ground state.", "The gap in r²SCAN is typically 20 to 30% too narrow, by our tests."], "caution": "Some of these results are doubtful; see the notes after them.", "structure": {"cell": {"a": 11.429, "b": 3.44, "c": 8.452, "beta": 119.49}, "sites": [["Sr", "2a", 0, 0, 0], ["Ca", "4i", 0.1979, 0, 0.7962], ["Ca", "4i", 0.399, 0, 0.5952], ["O", "2c", 0, 0, 0.5], ["O", "4i", 0.2039, 0, 0.3082], ["O", "4i", 0.3951, 0, 0.1074]], "relaxed_in": "r²SCAN", "starting_structure": "a calculated one from the Alexandria database"}, "values": {"host_band_gap_eV": 5.16, "stable_charges": [2, 1, 0], "further_charges_may_be_stable": true, "transition_levels": [{"charges": "+2/+1", "above_valence_band_eV": 2.29, "below_conduction_band_eV": 2.87}, {"charges": "+1/0", "above_valence_band_eV": 3.93, "below_conduction_band_eV": 1.23}], "formation_energy_with_fermi_level_at_valence_band_top_eV": {"+2": -4.95, "+1": -2.65, "0": 1.28}, "formation_energy_with_fermi_level_in_mid_gap_eV": -0.07, "growth_for_these_energies": {"favours_the_defect": "most", "chemical_potentials_from_elements_at_0_K_eV": {"O": -5.95}, "in_equilibrium_with": ["the phases into which the crystal would decompose, in its place", "elemental Sr", "solid SrO from the Materials Project"]}, "opposite_growth": {"chemical_potentials_from_elements_at_0_K_eV": {"O": -1.1}, "in_equilibrium_with": ["the phases into which the crystal would decompose, in its place", "O₂ gas at 1000 K and 1 bar"], "adds_to_formation_energy_eV": 4.85}, "unpaired_electrons": {"+2": 0, "+1": 1, "0": 0}, "capture_of_a_carrier": {"charge_before": 2, "captures": "electron", "zero_phonon_line_eV": 2.87, "relaxation_energy_eV": 0.83, "mean_phonon_energy_meV": 52, "huang_rhys_factor": 15.8, "classical_barrier_to_nonradiative_capture_eV": 1.26, "emission_peak_if_radiative_eV": 2.04, "emission_width_at_300_K_eV": 0.56}}, "ground_state": {"method": "r²SCAN", "program": "our DFT code", "energy_above_hull_meV_per_atom": 20, "magnetic_order": "none"}, "notes_on_the_results": {"notes": ["Charges from +2 to 0 were calculated, in a supercell of 80 atoms whose images lie 10.9 Å apart. There, at one mean-value k-point, away from Γ, VASP relaxed seven defect structures with PBEsol, and then, with r²SCAN, the best at each charge that the defect held. A relaxation stops, often at its first step in the second functional, once it is predicted to gain under 4 meV more in the first or 8 meV in the second, and that gain is counted. One that runs out of steps may have up to 50 meV left. The size correction (after Kumagai and Oba) uses a static permittivity of 15.0 to 16.1 by axis. Of three sites it is on the one that is lowest at a charge of +2, by 0.03 and 0.04 eV in PBEsol. Its other charges were started only there, and on another site its levels may differ.", "Aligned by the mean electrostatic potential, HSE06's valence-band top lies 0.73 eV below r²SCAN's, and its conduction-band bottom 0.37 eV above r²SCAN's, whose gap is 4.06 eV with the supercell's settings. Unless it is said below, a deep level stays put while those edges move, so its depth changes by that edge's shift.", "At a charge of +2, its 6 nearest Ca (at first 2.42 Å away) move about 0.2 Å outwards. At a charge of +1, with one unpaired electron and 64% of the atoms' spin on six Ca, its 6 nearest Ca (at first 2.42 Å away) move about 0.1 Å outwards. At a charge of 0, its 6 nearest Ca (at first 2.42 Å away) move about 0.05 Å outwards.", "These energies put the crystal 20 meV per atom above its competing phases of other formulas, which is within the functional's error, so it is taken as level with them, which narrows the chemical potentials' range or fixes them.", "At a charge of +2 the defect can capture an electron from the conduction-band bottom, which frees 2.87 eV. The atoms then move, by 1.6 amu^½ Å in mass-weighted distance, and give 0.83 eV to phonons, so the emission peaks at 2.04 eV. Of that relaxation, 0.44 eV is the correction for the cell's size, mostly for the ions' polarisation beyond it. The motion and its forces are only those within the cell. By the forces that set off that motion, the phonons' mean energy is 52 meV, and so the Huang–Rhys factor is 16. That makes the band 0.49 eV wide at half its height in the cold, and 0.56 eV at 300 K. The two states' parabolas cross 1.3 eV up, which is the classical barrier to capture without light. Any error in HSE06's gap passes into these energies. Stiff modes rule the phonons' mean energy, so the Huang–Rhys factor is a lower bound. In our tests in GaN, this method's emission peaks were 0.15 to 0.9 eV too low.", "No run was made at a negative charge, since the search stops where PBEsol shows no level of the defect's own for more electrons, so such a state isn't ruled out.", "O₂ is taken as no richer than at 1000 K and 1 bar, and all else is at 0 K. With the Fermi level less than 2.65 eV above the valence-band top its energy is below zero, so it would form until it had pushed the Fermi level back.", "HSE06 often makes so wide a gap too narrow, by a few tenths of an eV or, in the widest, by over 2 eV, so levels may lie further from one edge or both than is given, and one just inside the true gap may be missed. The edges' error also passes into the formation energies of charged states, and of those with a shallow or localised carrier."]}, "run_times": {"this_property": ["Our DFT code, r²SCAN single point (10 atoms, 81 k-points): 8 s on 4 vCPUs (AMD EPYC).", "Our DFT code, HSE06 single point (10 atoms, 36 k-points): 27 s on 16 vCPUs (AMD EPYC).", "Our DFT code, r²SCAN single point with band energies (10 atoms, 144 k-points, bands at 4 k-points): 10 s on 4 vCPUs (AMD EPYC).", "Our DFT code, r²SCAN DFPT Γ-point phonons, permittivity and Born charges with their ground state (10 atoms, 81 k-points, further k-points of its own for the field's response): 19 s on 16 vCPUs (AMD EPYC).", "pydefect, finite-size charge corrections, 9 runs: 2 to 3 s each on 4 vCPUs (AMD EPYC), summing to 20 s.", "Its runs, timed or not, include those on the perfect crystal, and any on an element, but not those behind its hull of competing phases."]}}